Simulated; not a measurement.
{"formula": "Ca2AuZn7", "space_group": "P-4m2", "property": "relaxed structure and formation energy", "method": {"name": "r²SCAN", "program": "dft", "known_error": "On alloys and other crystals with few anions or none in our tests, it missed measured formation enthalpies by 0.05 eV per atom and volumes by 1.5% on average. Its competing phases and elements may have used any of our builds. Put on one zero, their energies agreed within 0.13 meV per atom in nine of ten, but about one magnetic run in fifty ended in another state."}, "notes": ["The values with spin–orbit coupling rest on a further run, with no atom moved. All the others leave it out.", "The hull is built from a list of measured and predicted phases of these elements, in the same method. Most of those were relaxed by a learned potential and then loosely by DFT, which in a few left the potential's cell as it was.", "In our tests the cohesive energies of 22 transition metals missed by 0.4 eV per atom on average, and a compound carries its elements' errors in proportion.", "The states at the Fermi level are averaged over about 0.1 eV.", "A label such as Zn1 counts that element's sites, in the structure's order.", "The formation energy is relative to fcc Ca, fcc Au and hcp Zn.", "Our list of phases has no other structure of this formula, so none was compared."], "values": {"formation_energy_eV_per_atom": -0.31, "energy_above_hull_meV_per_atom": 60, "cohesive_energy_eV_per_atom": 2.1, "band_gap_eV": 0.0, "states_at_fermi_level_per_eV_per_atom": 0.45, "unenhanced_sommerfeld_coefficient_mJ_per_K2_per_mol_of_atoms": 1.05, "density_g_per_cm3": 6.5, "volume_Å3_per_atom": 18.77, "magnetic_order": "none", "formation_energy_with_spin_orbit_eV_per_atom": -0.314, "band_gap_with_spin_orbit_eV": 0.0, "states_at_fermi_level_with_spin_orbit_per_eV_per_atom": 0.45, "dimensions_of_bonding": 3, "is_polar": false, "nearest_neighbours_Å": {"Zn–Zn": 2.46, "Au–Zn": 2.59, "Ca–Zn": 3.18}, "neighbours": {"Ca": "14 Zn (8 at 3.18, 4 at 3.39 and 2 at 3.46 Å) and 2 Au at 3.46 Å", "Au": "8 Zn (4 at 2.59 and 4 at 2.93 Å) and 4 Ca at 3.46 Å [distorted cuboctahedron]", "Zn1": "4 Zn at 2.59 Å, 4 Au at 2.93 Å and 4 Ca at 3.46 Å [distorted cuboctahedron]", "Zn2 and Zn3": "8 Zn (4 at 2.53 and 4 at 2.93 Å) and 4 Ca at 3.39 Å [distorted cuboctahedron]", "Zn4": "5 Zn (1 at 2.46 and 4 at 2.53 Å) and 4 Ca at 3.18 Å", "Zn5": "3 Zn (1 at 2.46 and 2 at 2.59 Å), 2 Au at 2.59 Å and 4 Ca at 3.18 Å"}, "lowest_mixture_of_other_formulas": [{"formula": "CaZn5", "space_group": "P6/mmm", "share_of_atoms": 0.523, "formation_energy_eV_per_atom": -0.263, "structure_is_from": "the Materials Project"}, {"formula": "CaAuZn", "space_group": "Pnma", "share_of_atoms": 0.3, "formation_energy_eV_per_atom": -0.66, "structure_is_by_analogy": true}, {"formula": "Ca4Zn51", "space_group": "R-3", "share_of_atoms": 0.177, "formation_energy_eV_per_atom": -0.196, "structure_is_from": "the Materials Project"}], "energy_above_that_mixture_meV_per_atom": 60}, "structure": {"cell": {"a": 4.146, "c": 10.918}, "sites": [["Ca", "2g", 0, 0.5, 0.2538], ["Au", "1a", 0, 0, 0], ["Zn", "1b", 0.5, 0.5, 0], ["Zn", "1c", 0.5, 0.5, 0.5], ["Zn", "1d", 0, 0, 0.5], ["Zn", "2g", 0, 0.5, 0.6328], ["Zn", "2g", 0, 0.5, 0.8583]], "relaxed_in": "r²SCAN", "before_relaxation": {"source": "a calculated one from the Alexandria database", "space_group": "P-4m2", "cell": {"a": 4.119, "c": 11.47}, "sites": [["Ca", "2g", 0, 0.5, 0.2513], ["Au", "1a", 0, 0, 0], ["Zn", "1b", 0.5, 0.5, 0], ["Zn", "1c", 0.5, 0.5, 0.5], ["Zn", "1d", 0, 0, 0.5], ["Zn", "2g", 0, 0.5, 0.6379], ["Zn", "2g", 0, 0.5, 0.8561]]}}, "notes_on_the_results": {"notes": ["DFT reaches this structure both by itself and after a learned potential has taken the relaxation's first steps. No distortion of lower symmetry was looked for, except any that an order of spins or orbitals brings, so the crystal may be unstable against one.", "No lower state came from starting with parallel spins."]}, "run_times": {"relaxation_and_ground_state": ["The learned potential PET-MAD, first guess at the structure, which DFT may not use (10 atoms): 15 s on 4 vCPUs (AMD EPYC).", "r²SCAN single point, 6 runs (10 atoms): from 13 s (196 k-points, light settings) to 28 s (50 k-points, spin-polarised) on 4 vCPUs (AMD EPYC), summing to 2.3 min.", "r²SCAN relaxation, 4 runs (10 atoms): from 12 s (100 k-points, 2 steps) to 41 s (196 k-points, 8 steps) on 4 vCPUs (AMD EPYC), summing to 2.0 min.", "r²SCAN relaxation (10 atoms, 432 k-points, 4 steps): 12 s on 16 vCPUs (AMD EPYC).", "r²SCAN single point with band energies (10 atoms, 256 k-points, bands at 115 k-points): 11 s on 16 vCPUs (AMD EPYC).", "r²SCAN single point with density of states (10 atoms, 147 k-points, 1,176-point k-mesh for the density of states): 35 s on 4 vCPUs (AMD EPYC).", "r²SCAN+SOC single point with density of states (10 atoms, 147 k-points, 1,176-point k-mesh for the density of states): 36 s on 16 vCPUs (AMD EPYC).", "Together these used 36 vCPU-minutes."]}}